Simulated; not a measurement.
{"formula": "FeSi4As4", "space_group": "P1", "property": "point defect", "of": {"defect": "Ge on As's site", "site": ["As", "1a", 0.3335, 0.2321, 0.7744]}, "method": {"name": "r²SCAN supercell at one k-point, searched from several starting structures in PBEsol, corrected for its size, and set against HSE06's band edges", "program": "VASP 6.6.1, with our DFT code for the band edges and the permittivity, and pydefect 0.10.1 for the correction", "known_error": "Twenty-four acceptors' levels were 0.26 eV from measured ones on average, and mostly too deep; formation energies were 0.5 eV off for Schottky and Frenkel pairs, nearly all in halides, and a like calculation of neutral oxygen vacancies was 0.8 eV off."}, "notes": ["This method has missed carriers that trap themselves on low-spin Co in its oxides, so it may miss one on Fe here, and a level near a band edge may in truth be deeper.", "Only the nearest neighbours are listed, so longer bonds may be left out. HSE06 may make the gap of a non-magnetic compound of Fe far too wide, as it does pyrite's by over 1 eV, so levels may lie nearer one edge or both than is given. The edges' error also passes into the formation energies of charged states, and of those with a shallow or localised carrier.", "The remaining notes are on the crystal's structure and ground state.", "r²SCAN puts the magnetic metals Cr, Fe and Co too low in energy beside many of their compounds, so one that has been made can seem unstable, most of all where that element is among its competing phases.", "The gap in r²SCAN is typically 20 to 30% too narrow, by our tests."], "caution": "Some of these results are doubtful; see the notes after them.", "structure": {"cell": {"a": 5.073, "b": 5.781, "c": 6.3, "alpha": 85.16, "beta": 68.42, "gamma": 70.17}, "sites": [["Fe", "1a", 0, 0, 0], ["Si", "1a", 0.2402, 0.3536, 0.4351], ["Si", "1a", 0.3345, 0.6206, 0.8926], ["Si", "1a", 0.6936, 0.7943, 0.2132], ["Si", "1a", 0.8551, 0.98, 0.7082], ["As", "1a", 0.1617, 0.0223, 0.3142], ["As", "1a", 0.3335, 0.2321, 0.7744], ["As", "1a", 0.6372, 0.4163, 0.1194], ["As", "1a", 0.7621, 0.6573, 0.5694]], "relaxed_in": "r²SCAN", "starting_structure": "a calculated one from the Alexandria database"}, "values": {"host_band_gap_eV": 1.75, "stable_charges": [0, -1], "further_charges_may_be_stable": true, "transition_levels": [{"charges": "0/-1", "above_valence_band_eV": 0.84, "below_conduction_band_eV": 0.9}], "formation_energy_with_fermi_level_at_valence_band_top_eV": {"0": 0.94, "-1": 1.79}, "formation_energy_with_fermi_level_in_mid_gap_eV": 0.91, "growth_for_these_energies": {"favours_the_defect": "most", "chemical_potentials_from_elements_at_0_K_eV": {"Ge": -0.04, "As": -0.09}, "in_equilibrium_with": ["the phases into which the crystal would decompose, in its place", "solid SiAs₂ from the Materials Project", "solid GeSi₂As₃ from OQMD"]}, "unpaired_electrons": {"0": 1, "-1": 0}, "capture_of_a_carrier": {"charge_before": 0, "captures": "electron", "zero_phonon_line_eV": 0.9, "relaxation_energy_eV": 0.11, "mean_phonon_energy_meV": 38, "huang_rhys_factor": 2.9, "classical_barrier_to_nonradiative_capture_eV": 1.4, "emission_peak_if_radiative_eV": 0.79, "emission_width_at_300_K_eV": 0.19}}, "ground_state": {"method": "r²SCAN", "program": "our DFT code", "energy_above_hull_meV_per_atom": 82, "magnetic_order": "none"}, "notes_on_the_results": {"notes": ["Charges from +1 to −1 were calculated, in a supercell of 54 atoms whose images lie 9.8 Å apart. There, at one mean-value k-point, away from Γ, VASP relaxed ten defect structures with PBEsol, and then, with r²SCAN, the best at each charge that the defect held. A relaxation stops, often at its first step in the second functional, once it is predicted to gain under 4 meV more in the first or 8 meV in the second, and that gain is counted. One that runs out of steps may have up to 50 meV left. The size correction (after Kumagai and Oba) uses a static permittivity of 18 to 21 by axis. Of three sites it is on the one that is lowest at a charge of −1, by 0.02 and 0.08 eV in PBEsol. Its other charges were started only there, and on another site its levels may differ. Of the four sites that As has, only three were calculated.", "Aligned by the mean electrostatic potential, HSE06's valence-band top lies 0.50 eV below r²SCAN's, and its conduction-band bottom 0.06 eV above r²SCAN's, whose gap is 1.18 eV with the supercell's settings. Unless it is said below, a deep level stays put while those edges move, so its depth changes by that edge's shift.", "At a charge of −1, it has 3 Si at 2.36 to 2.43 Å and 1 Fe at 2.47 Å, where As had 3 Si at 2.36 to 2.44 Å and 1 Fe at 2.48 Å. At a charge of 0, with one unpaired electron and 73% of the atoms' spin on one Fe, it has 3 Si at 2.38 to 2.46 Å and 1 Fe at 2.42 Å, where As had 3 Si at 2.36 to 2.44 Å and 1 Fe at 2.48 Å. At a charge of +1, it has 3 Si at 2.38 to 2.55 Å and 1 Fe at 2.39 Å, where As had 3 Si at 2.36 to 2.44 Å and 1 Fe at 2.48 Å.", "These energies put the crystal 82 meV per atom above its competing phases of other formulas, so it is taken as level with them, which narrows the chemical potentials' range or fixes them.", "At a charge of 0 the defect can capture an electron from the conduction-band bottom, which frees 0.90 eV. The atoms then move, by 1.0 amu^½ Å in mass-weighted distance, and give 0.11 eV to phonons, so the emission peaks at 0.79 eV. Of that relaxation, 0.02 eV is the correction for the cell's size, mostly for the ions' polarisation beyond it. The motion and its forces are only those within the cell. By the forces that set off that motion, the phonons' mean energy is 38 meV, and so the Huang–Rhys factor is 2.9. That makes the band 0.15 eV wide at half its height in the cold, and 0.19 eV at 300 K. The two states' parabolas cross 1.4 eV up, which is the classical barrier to capture without light. Any error in HSE06's gap passes into these energies. Stiff modes rule the phonons' mean energy, so the Huang–Rhys factor is a lower bound. In our tests in GaN, this method's emission peaks were 0.15 to 0.9 eV too low.", "The energy at a charge of +1 turns on whether one of its orbitals shifts with a band edge from r²SCAN to HSE06, so neither that nor its levels are settled. Whether a charge more positive than 0 is stable isn't known, since that turns on an energy that this method can't give.", "These numbers aren't settled, and are only for information. With the Fermi level at the valence-band top, the formation energy came out at 0.68 eV at a charge of +1. Counted from the valence-band top, the runs put the level (+1/0) at 0.26 eV.", "No growth is in equilibrium with so unstable a crystal. Its own atoms' chemical potentials are on average 0.08 eV higher than those that are used, and one element's may be many times that, which would shift the formation energies, but not the levels."]}, "run_times": {"this_property": ["Our DFT code, r²SCAN single point (9 atoms, 75 k-points): 14 s on 4 vCPUs (AMD EPYC).", "Our DFT code, HSE06 single point with band energies (9 atoms, 120 k-points, bands at 8 k-points): 4.3 min on 16 vCPUs (AMD EPYC).", "Our DFT code, r²SCAN single point with band energies (9 atoms, 150 k-points, bands at 4 k-points): 14 s on 4 vCPUs (AMD EPYC).", "Our DFT code, r²SCAN DFPT Γ-point phonons, permittivity and Born charges with their ground state (9 atoms, 150 k-points, further k-points of its own for the field's response): 55 s on 16 vCPUs (AMD EPYC).", "pydefect, finite-size charge corrections, 12 runs: 2 to 3 s each on 4 vCPUs (AMD EPYC), summing to 26 s.", "Its runs, timed or not, include those on the perfect crystal, and any on an element, but not those behind its hull of competing phases."]}}